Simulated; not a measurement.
{"formula": "Ag2WO4", "space_group": "Fd-3m", "property": "an insulator's band gap by Slater's half-occupation idea, a semilocal stand-in for GW", "method": {"name": "the DFT-1/2 method, starting from the crystal as relaxed in r²SCAN", "program": "VASP 6.6.1; Quantum ESPRESSO 7.5 for the free atoms' tabulated potentials", "run_in": "PBEsol-1/2", "in_general": "Ferreira, Marques and Teles's method (2008) adds to PBEsol the change in an atom's potential on losing half an electron, cut off to give the widest gap. It is self-consistent, without spin–orbit coupling. Against Tran and Blaha's measured gaps (2017), ours average 0.3 eV too wide for 32 semiconductors (at worst 1.0), and too narrow for five wide-gap oxides (0.5), seven wide-gap halides (1.0), and copper(I) oxide and halides (0.9). Quantum ESPRESSO's atomic code gives that change in the potential, and VASP the levels. Our own scripts trim the change, add it to the PAW data, choose the shells and radii, and find the band edges.", "caveats": ["Its base functional and its rule for d shells were kept here partly because the alternatives overshot measured gaps further, and this crystal may have been among those compared."]}, "notes": ["In plain PBEsol, the valence top's projection on the atoms' orbitals is 57% Ag d and 41% O p. Half an electron was taken from each of Ag 4d and O 2p."], "structure": {"origin_choice": 2, "cell": {"a": 9.345}, "sites": [["Ag", "16c", 0, 0, 0], ["W", "8b", 0.375, 0.375, 0.375], ["O", "32e", 0.2646, 0.2646, 0.2646]], "relaxed_in": "r²SCAN", "starting_structure": "a calculated one from the Open Quantum Materials Database"}, "values": {"band_gap_in_PBEsol-1/2_in_eV": 3.75, "excess_of_the_least_direct_gap_over_the_band_gap_in_PBEsol-1/2_in_eV": 0}, "notes_on_the_results": {"notes": ["Band gap in PBEsol-1/2, by VASP, on the structure that r²SCAN gave: 3.75 eV, direct, at Γ.", "The radii were scanned on a coarser k-mesh, where plain PBEsol gives a gap of 1.51 eV. Each shell was scanned with the other kept shells corrected. With Ag 4d's potential cut off at 1.14, 1.33 and 1.55 Å, the gap is 3.62, 3.75 and 3.62 eV, against 2.13 without it, so 1.33 Å was taken. With O 2p's potential cut off at 1.19, 1.40 and 1.63 Å, the gap is 3.63, 3.75 and 3.63 eV, against 2.29 without it, so 1.39 Å was taken, at the peak of a curve through those.", "With the correction, the projection is 68% Ag d and 31% O p at the valence top, and 32% Ag s, 32% W s and 26% O s at the conduction bottom. Only 48% of the bottom projects on the atoms' orbitals, so much of it lies outside their spheres, which those shares don't show.", "Band gap in r²SCAN itself, by our DFT code in the ground state: 2.11 eV, direct, at Γ."]}, "run_times": {"this_calculation": ["VASP, PBEsol-1/2 ground state and band-edge search, with the coarser runs that choose the correction (14 atoms, 4×4×4 k-mesh): 7.0 min on 16 vCPUs (AMD EPYC)."]}}